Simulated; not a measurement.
{"formula": "Cu12Sb4S13", "space_group": "I-43m", "property": "the elastic constants, and the bulk, shear and Young's moduli", "method": {"name": "small strains, starting from the crystal as relaxed in RPBE", "program": "our DFT code", "run_in": "RPBE", "as_run": ["Our DFT code strained the relaxed crystal, in RPBE."], "in_general": "The cell is strained slightly along each independent direction, its atoms are relaxed, and the elastic constants are read from the stresses, in the ground state's own method and magnetic order. The moduli are Hill's means for a dense polycrystal at 0 K. They say how a perfect crystal gives at first, and nothing of when it yields or breaks. Our DFT code, VASP or ABINIT gives the forces and stresses, and our own scripts fit the constants to them. Outside our DFT code they also relax the atoms, and they correct VASP's stress for its cutoff.", "caveats": ["The ground state's runs didn't search the filling of the open d or f shell, so a state of lower energy, perhaps with a gap, may have been missed."]}, "notes": ["Our DFT code strained the relaxed crystal, in RPBE."], "caution": "Some of these results are doubtful; see the notes after them.", "structure": {"cell": {"a": 10.545}, "sites": [["Cu", "12d", 0.25, 0.5, 0], ["Cu", "12e", 0.2224, 0, 0], ["Sb", "8c", 0.2313, 0.2313, 0.2313], ["S", "2a", 0, 0, 0], ["S", "24g", 0.116, 0.116, 0.6352]], "relaxed_in": "RPBE", "starting_structure": "a measured one from the Crystallography Open Database"}, "values": {"bulk_modulus_in_GPa": null, "shear_modulus_in_GPa": null, "Young's_modulus_in_GPa": null}, "notes_on_the_results": {"notes": ["Stiffness: a strain of about 2% moves atoms by up to 0.39 Å, too far for the stresses to be taken as linear in it, so there are no reliable elastic constants. The crystal is very soft along that motion, or unstable. Atoms of the site Cu2 move furthest, one of them roughly along [10−1], under the strain ε₃ = −2%, ε₆ = +3%.", "A linear fit to the stresses all the same gives, in GPa, C₁₁ = 60.1, C₁₂ = 36.6, C₄₄ = 7.2 (atoms relaxed under strains of about 2%). Hill's mean of those gives a bulk modulus of 44.4 GPa and a shear modulus of 8.7 GPa. These numbers may be far off, and don't count as results."]}, "run_times": {"this_calculation": ["Our DFT code, RPBE relaxation in a fixed cell for the elastic constants, 4 runs (29 atoms, 8×8×8 k-mesh, spin-polarised): from 4.7 min (4 steps) to 99 min (13 steps) on 16 vCPUs, summing to 3.8 h."]}}